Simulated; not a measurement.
{"formula": "AgAlTeSe", "space_group": "I2_12_12_1", "property": "point defect", "of": {"defect": "N on Se's site"}, "method": {"name": "DD-RSH-CAM supercell at one k-point, with the atoms held where r²SCAN+rVV10 left them after a search in PBEsol, and corrected for its size", "program": "VASP 6.6.1, with our DFT code for the band gap and the permittivities, and pydefect 0.10.1 for the correction", "known_error": "Four deep acceptors' levels were 0.4 to 1.2 eV deeper than measured."}, "notes": ["Charges from +1 to −1 were calculated, in a supercell of 48 atoms whose images lie 11.4 Å apart. There, at one mean-value k-point, away from Γ, VASP relaxed seven defect structures with PBEsol, and then, with r²SCAN+rVV10, the best at each charge that the defect held. A relaxation stops, often at its first step in the second functional, once it is predicted to gain under 4 meV more in the first or 8 meV in the second, and that gain is counted. One that runs out of steps may have up to 50 meV left. The size correction (after Kumagai and Oba) uses a static permittivity of 8.8 to 9.2 by axis.", "The remaining notes are on the crystal's structure and ground state.", "r²SCAN+rVV10 puts Cu's and Ag's filled d levels too high, so such a compound's gap is typically 0.6 to 1.1 eV too narrow, and can close.", "With spin–orbit coupling a gap in r²SCAN+rVV10 is usually too narrow, so it needn't be nearer the real one than the gap without."], "caution": "Some of these results are doubtful; see the notes after them.", "structure": {"cell": {"a": 6.078, "b": 6.281, "c": 11.382}, "sites": [["Ag", "4c", 0, 0.25, 0.1107], ["Al", "4c", 0, 0.25, 0.6164], ["Te", "4a", 0.7328, 0, 0.25], ["Se", "4b", 0.25, 0.9593, 0]], "relaxed_in": "r²SCAN+rVV10", "starting_structure": "a calculated one, made by putting other elements into a structure from the Materials Project or the Crystallography Open Database and relaxing it with the learned potential PET-OMat"}, "values": {"stable_charges": null, "transition_levels": null}, "ground_state": {"method": "r²SCAN+rVV10", "program": "our DFT code", "energy_above_hull_meV_per_atom": 27, "magnetic_order": "none"}, "notes_on_the_results": {"notes": ["VASP then ran DD-RSH-CAM on three of the defect's structures and on the perfect cell, with the atoms held. Those are the states that were stable in r²SCAN or might become so, and the hybrid hasn't tested any other charge. The valence-band top is the perfect cell's highest level, moved by r²SCAN's step from its k-point to the true top, and the gap of 2.5 eV is DD-RSH-CAM's by our DFT code. These values leave out spin–orbit coupling, which narrows the ground state's gap by 0.14 eV. DD-RSH-CAM's share of exact exchange falls from 100% at short range to 14% at long range, which is the inverse of the crystal's electronic permittivity, and is half way between at 0.4 Å.", "Its levels in DD-RSH-CAM aren't settled, since at a charge of +1 and 0 a carrier has a wide orbital, which in so small a cell gains up to 0.2 eV too much by exchange with itself.", "Counting from the valence-band top, the study from r²SCAN+rVV10's energies, in HSE06's gap of 2.1 eV, has (0/−1) at 0.16 eV. That puts (0/−1) 1.91 eV below HSE06's conduction-band bottom.", "These further numbers aren't settled. By DD-RSH-CAM's own states, at +1, 0 and −1, (+1/0) lies 0.05 eV above the valence-band top, and (0/−1) lies 0.37 eV above the valence-band top. The energy of so spread a hole depends on the cell. At its one k-point, the perfect crystal's highest filled level lies 0.09 eV below the valence-band top, and the hole gains up to 0.24 eV by exchange with itself."]}, "run_times": {"this_property": ["Our DFT code, r²SCAN DFPT permittivity and Born charges with their ground state (8 atoms, 72 k-points, further k-points of its own for the field's response): 24 s on 16 vCPUs (AMD EPYC).", "Our DFT code, RPA@r²SCAN dielectric matrix at one q-point with its ground state (8 atoms, 4 k-points, 906 empty bands, 150 eV screening cutoff): 24 s on 16 vCPUs (AMD EPYC).", "Our DFT code, DD-RSH-CAM single point (8 atoms, 48 k-points): 49 s on 16 vCPUs (AMD EPYC).", "Our DFT code, DD-RSH-CAM's screened stand-in single point with band energies (8 atoms, 48 k-points, bands at 3 k-points): 90 s on 16 vCPUs (AMD EPYC).", "Our DFT code, r²SCAN single point, 2 runs (8 atoms): 12 s (48 k-points) and 19 s (180 k-points) on 4 vCPUs (AMD EPYC).", "Our DFT code, r²SCAN single point with band energies, 2 runs (8 atoms, 48 k-points): 9 s (bands at 4 k-points) and 21 s (bands at 76 k-points) on 4 vCPUs (AMD EPYC).", "Our DFT code, HSE06 single point with band energies (8 atoms, 48 k-points, bands at 2 k-points): 57 s on 16 vCPUs (AMD EPYC).", "Our DFT code, r²SCAN single point with band energies (8 atoms, 5×5×5 k-mesh, bands at 4 k-points): 12 s on 4 vCPUs (AMD EPYC).", "Our DFT code, r²SCAN DFPT Γ-point phonons, permittivity and Born charges with their ground state (8 atoms, 72 k-points, 6×6×6 k-mesh for the density and further k-points of its own for the field's response): 56 s on 16 vCPUs (AMD EPYC).", "pydefect, finite-size charge corrections, 9 runs: 2 to 3 s each on 4 vCPUs (Intel Xeon), summing to 21 s.", "Its runs, timed or not, include those on the perfect crystal, and the semilocal search for the defect's structures."]}}